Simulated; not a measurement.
{"formula": "BaZn2F6", "space_group": "P-31m", "property": "effective masses", "method": {"name": "r²SCAN without spin–orbit coupling or phonons, as the bare bands' conductivity masses, averaged over each edge's carriers at 300 K", "program": "The DFT code and BoltzTraP2 26.3.1", "known_error": "We have no test on bands as narrow as its holes', whose masses depend strongly on the functional, and whose real carriers often hop as small polarons, while in our tests the electrons' masses of 12 semiconductors were 8% off HSE06's."}, "notes": ["A carrier's mass is the harmonic mean over directions.", "The distance to the next band is the least at one k-point, among the states within 0.1 eV of the edge.", "Coordinates of k are in the reciprocal axes of the conventional cell.", "The remaining notes are on the crystal's structure and ground state.", "The gap of a halide in r²SCAN is typically 25 to 35% too narrow, by our tests."], "structure": {"cell": {"a": 5.37, "c": 5.565}, "sites": [["Ba", "1a", 0, 0, 0], ["Zn", "2d", "1/3", "2/3", 0.5], ["F", "6k", 0.3799, 0, 0.2948]], "relaxed_in": "r²SCAN", "starting_structure": "a calculated one from the Alexandria database"}, "values": {"electron_mass_mₑ": 0.54, "electron_masses_by_direction_mₑ": {"in the ab plane": 0.52, "along c": 0.57}, "electron_density_of_states_mass_mₑ": 0.53, "effective_density_of_conduction_states_at_300_K_per_cm3": 9.7e+18, "conduction_bottom_at": "Γ", "distance_to_the_next_conduction_band_eV": 2.73, "hole_mass_mₑ": 12, "hole_masses_by_direction_mₑ": {"in the ab plane": 8.6, "along c": 42}, "hole_density_of_states_mass_mₑ": 16, "effective_density_of_valence_states_at_300_K_per_cm3": 1.6e+21, "valence_top_at": "near k = (0.66, −0.33, 0.08)", "distance_to_the_next_valence_band_eV": 0.05}, "ground_state": {"method": "r²SCAN", "program": "dft", "energy_above_hull_meV_per_atom": 24, "magnetic_order": "none"}, "run_times": {"this_property": ["r²SCAN single point with band energies, 4 runs (9 atoms, 81 k-points): from 6 s (bands at 1 k-point) to 14 s (bands at 122 k-points) on 4 vCPUs (AMD EPYC), summing to 38 s.", "r²SCAN single point with band energies, 2 runs (9 atoms, 81 k-points, bands at 320 k-points): 5 to 12 s each on 16 vCPUs (AMD EPYC).", "BoltzTraP2, band interpolation and Boltzmann transport (9 atoms, 5 bands, 184 irreducible k-points): 4 s on 4 vCPUs (AMD EPYC).", "Together these used 7.3 vCPU-minutes."]}}